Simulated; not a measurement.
{"molecule": "NbOBr2", "what": "The cross section and rate for the ionisation of dibromooxoniobium by electrons, with its polarisability, in the gas", "formula": "Br2NbO", "about": "Each species is calculated as one molecule in vacuum, in its lowest form found. Molecules are chosen to fill series, and some have never been made.", "series": ["The ions of MOBr2, in the gas", "The ions of Nb(O)X2, in the gas", "The ions of NbOBrₙ, in the gas"], "method": {"structure": "The lowest form found of the neutral, a doublet, from starts that the learned potential OrbMol-v2 proposed. It was relaxed in ωB97X-D3(BJ), in PySCF.", "cross_section": "The binary-encounter-Bethe (BEB) model of Kim and Rudd (Phys. Rev. A 50, 3954), a formula with no fitted constant, on the binding and kinetic energies of Hartree–Fock orbitals from PySCF 2.15.1. Those are in def2-TZVP. The level with the largest share (88%) of the orbital that ωB97X-D3(BJ)'s ion lacks is moved to ωB97M-V's vertical ionisation energy, as is any that lies above that, and the others keep Hartree–Fock's energies, which are often too deep. The rates depend strongly on those levels, so they're rougher than the peak. It's the total over all the ions that a collision gives, but leaves out excitation followed by autoionisation. Orbitals of like energies are listed together. Atoms beyond Ne have that basis uncontracted, and SBKJC core potentials, after Huo and Kim (Chem. Phys. Lett. 319, 576). Ionisation from those cores is left out.", "on_G₀W₀'s_levels": "The same sum, on ωB97X-D3(BJ)'s orbitals in that basis, with their binding energies from PySCF's G₀W₀ (density-fitted, by analytic continuation), and with no level moved. Each estimates a band of the photoelectron spectrum, without spin–orbit coupling, though beyond about 20 eV a real band often breaks up into satellites. Levels that DFT puts deeper than 40 eV only keep DFT's energies, and are marked so. A level's make-up is Löwdin's, in the free atoms' orbitals. Each spin has levels of its own, which only roughly stand for the ion's multiplets.", "dipole_and_polarisability": "ωB97M-V without its VV10 term, in PySCF, with all electrons in x2c-TZVPPall and diffuse functions. The polarisability is the electronic part alone, from the dipole in small static fields."}, "checks_against_measurements": ["On 1 measured peak cross section of a transition metal's compound, BEB on Hartree–Fock's levels is off by 0.30 Å² (2.0%), but that is too few to judge. BEB on G₀W₀'s levels is off by 9.7%.", "The rates, and the cross sections away from the peak, aren't checked.", "On 23 measured first photoelectron bands of transition metals' compounds (mostly closed shells), G₀W₀ is off by a mean of 0.25 eV (2.6%) and at most 0.7 eV, which passes the limit of 5% that was set beforehand. Their deeper levels aren't checked.", "On 16 measured polarisabilities (of hydrides, halides, three metallocenes and OsO4), ωB97M-V is off by a mean of 0.31 Å³ (3.6%), which passes the limit of 6% that was set beforehand, as do its trends. It had no case like this one, so this counts as unchecked."], "vertical_ionisation_energy_eV": {"ωB97M-V": 8.94, "PBE0-D3(BJ)": 8.83, "r²SCAN-D4": 8.71, "B2GP-PLYP-D3(BJ)": 8.65, "CCSD(T)": 8.8}, "Hartree–Fock_orbitals_[binding_eV,kinetic_eV,electrons]": [[11.0, 36.3, 1, "moved to the ionisation energy"], [11.8, 20.3, 2], [12.1, 17.8, 2], [12.2, 20.5, 2], [12.3, 17.8, 2], [12.7, 26.7, 2], [13.9, 20.5, 1], [14.3, 49.7, 1], [14.4, 27.0, 1], [15.2, 45.6, 1], [15.4, 53.2, 2], [15.5, 62.7, 2], [28.2, 14.3, 4], [33.0, 81.7, 1], [33.8, 83.2, 1], [47.6, 46.1, 2], [50.0, 45.5, 4], [78.3, 30.9, 2], [560.5, 794.6, 2]], "BEB_cross_section_Å²": {"10 eV": 0.0849, "12 eV": 0.264, "15 eV": 1.97, "20 eV": 5.23, "30 eV": 9.15, "50 eV": 12.1, "70 eV": 12.6, "100 eV": 12.1, "200 eV": 9.54, "500 eV": 5.57, "1000 eV": 3.37}, "its_peak": {"eV": 70, "Å²": 12.6}, "BEB_rate_coefficient_for_Maxwellian_electrons_m³_per_s": {"kT = 2 eV": {"value": 3e-16, "with_the_methods'_highest_and_lowest_ionisation_energies": [3e-16, 3.2e-16]}, "kT = 3 eV": {"value": 2.6e-15, "with_the_methods'_highest_and_lowest_ionisation_energies": [2.6e-15, 2.7e-15]}, "kT = 5 eV": {"value": 1.8e-14, "with_the_methods'_highest_and_lowest_ionisation_energies": [1.8e-14, 1.8e-14]}, "kT = 10 eV": {"value": 9.2e-14, "with_the_methods'_highest_and_lowest_ionisation_energies": [9.2e-14, 9.3e-14]}}, "on_G₀W₀'s_levels": {"G₀W₀_levels_[binding_eV,kinetic_eV,electrons,make-up]": [[9.1, 37.9, 1, "66% Nb 4d"], [11.3, 22.4, 3, "90% Br 4p"], [11.4, 18.3, 2, "94% Br 4p"], [11.5, 22.6, 1, "87% Br 4p"], [11.7, 18.7, 2, "84% Br 4p"], [11.9, 28.5, 2, "79% Br 4p"], [13.0, 22.2, 1, "79% Br 4p"], [13.1, 24.7, 1, "71% Br 4p"], [13.5, 57.5, 4, "65% O 2p, 25% Nb 4d"], [13.8, 46.8, 2, "52% O 2p, 31% Nb 4d"], [24.1, 14.7, 4, "91% Br 4s"], [27.9, 84.2, 2, "79% O 2s"], [43.0, 45.7, 2, "98% Nb 4p", "DFT's"], [44.2, 45.3, 4, "94% Nb 4p", "DFT's"], [68.9, 31.1, 2, "97% Nb 4s", "DFT's"], [524.1, 793.8, 2, "100% O 1s", "DFT's"]], "BEB_cross_section_Å²": {"10 eV": 0.0672, "12 eV": 0.491, "15 eV": 2.76, "20 eV": 6.35, "30 eV": 10.7, "50 eV": 13.7, "70 eV": 14.2, "100 eV": 13.6, "200 eV": 10.6, "500 eV": 6.15, "1000 eV": 3.71}, "its_peak": {"eV": 68, "Å²": 14.2}, "BEB_rate_coefficient_for_Maxwellian_electrons_m³_per_s": {"kT = 2 eV": 4e-16, "kT = 3 eV": 3.4e-15, "kT = 5 eV": 2.2e-14, "kT = 10 eV": 1.1e-13}, "agreement": "Its first level, at 9.10 eV, is 2% above ωB97M-V's vertical ionisation energy without its spin–orbit shift. Its peak is 13% above that on Hartree–Fock's levels, and its rate at kT = 3 eV is 29% above theirs."}, "in_ωB97M-V": {"dipole_moment_D": 0.94, "mean_polarisability_Å³": 12.8}, "atoms_in_ωB97X-D3(BJ)_Å": "Nb 0.000 0.000 0.000; O -1.101 -0.718 -1.033; Br 2.317 -0.720 -0.260; Br -0.923 1.636 1.557", "run_times": ["ωB97X-D3(BJ) relaxations of a neutral species, with its vibrations, and its single points in four functionals and with spin–orbit coupling, and its ions at that structure, its Hartree–Fock orbitals and its dipole in small fields, in PySCF (4 atoms): 912 s on 4 vCPUs (AMD EPYC).", "ωB97X-D3(BJ) single points of a neutral and its cation, with the neutral's Hartree–Fock orbitals and G0W0 levels, in PySCF (4 atoms): 100 s on 4 vCPUs (AMD EPYC)."]}